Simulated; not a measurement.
{"formula": "Mg2AgGe2", "space_group": "P4/mbm", "property": "optical response and colour of a metal", "method": {"name": "r²SCAN", "program": "dft", "known_error": "In our tests on 21 metals, its reflectance near 633 nm missed the measured one by 4 percentage points in the median, but by 19 to 28 in copper, TiN and AuAl₂, and in an earlier test by 38 in VN."}, "notes": ["The spectrum is that of independent particles, without local fields or spin–orbit coupling. The free electrons' damping isn't calculated, but taken as 0.1 eV. The transitions between bands are smeared by 0.1 eV, and their lifetimes, which would smooth peaks and dips, are left out.", "r²SCAN puts the filled d bands of Ag too high, so any transitions from them begin too low, in a true metal by some tenths of an eV.", "The lowest plasmon is taken as the first energy at which ε₁ rises through zero with an ε₂ under 2, or under 5 if that zero is sharp. The strongest peak of energy loss can lie far higher."], "structure": {"cell": {"a": 6.913, "c": 4.001}, "sites": [["Mg", "4g", 0.175, 0.675, 0], ["Ag", "2b", 0, 0, 0.5], ["Ge", "4h", 0.3726, 0.8726, 0.5]], "relaxed_in": "r²SCAN", "starting_structure": "a calculated one from the Alexandria database"}, "values": {"unscreened_plasma_energy_of_free_electrons_eV": 5.46, "least_unscreened_plasma_energy_over_polarisations_eV": 4.63, "polarisation_of_plasmon_and_onset": "along c", "lowest_plasmon_eV": 2.0, "interband_onset_eV": null, "width_of_clear_window_above_plasmon_eV": 0.0, "reflectance_percent": {"450 nm": 57, "550 nm": 48, "633 nm": 52, "650 nm": 55}, "permittivity_at_633_nm": {"ε1": 2.2, "ε2": 27}, "dip_in_reflectance": {"wavelength_nm": 580, "reflectance_percent": 47}, "interband_ε2": {"0.5 eV": 11, "0.75 eV": 9.3, "1 eV": 17, "1.25 eV": 23, "1.5 eV": 20, "2 eV": 26, "3 eV": 17, "5 eV": 5.5}, "colour_CIELAB": {"L*": 76, "a*": 3, "b*": -7, "C*": 8}, "sunlight_absorbed_by_an_opaque_piece_percent": 38, "daylight_through_a_10_nm_film_percent": 32, "width_of_hyperbolic_range_eV": 0.0, "absorption_of_a_small_sphere_in_water_um2_per_um3": {"400 to 700 nm": 13, "700 to 1350 nm": 5.3}, "mean_interband_ε2_from_800_to_2500_nm": 16}, "ground_state": {"method": "r²SCAN", "program": "dft", "energy_above_hull_meV_per_atom": 130, "magnetic_order": "none"}, "notes_on_the_results": {"notes": ["A reflectance is a flat surface's at normal incidence, and the colour is that of its mirror reflection in daylight. They and ε are means over polarisations. The film is free-standing, and the sunlight is AM1.5G. The sphere is far smaller than the wavelength, and a value for a range is a mean over photon energy. The dip is the lowest clear local minimum from 390 to 750 nm, and its place is only rough.", "The crystal is so anisotropic that the film is calculated from the whole tensor of ε, and not from its mean. The film's value is the daylight that passes through flat grains which are much wider than the wavelength, averaged over all their orientations, for unpolarised light that falls face on. A single crystal 10 nm thick would pass 12 to 39%, depending on its orientation. A film whose grains are far smaller than its thickness would pass 22%, by Bruggeman's effective medium. We haven't tested either model of the grains against a measured film, and grains of a size between them can give a value outside both.", "The free electrons' plasma energy is 5.46 eV (4.6 across c and 6.8 along c). The plasmon is given for light polarised along c, where the crystal conducts best. With the transitions between bands, the lowest plasmon lies at 2.00 eV, where that polarisation's ε₁ rises through zero and ε₂, with the free electrons' part, is 2.5. With such a loss a zero counts only if its width is under a fifth of its energy, and this one's width is 0.26 eV, which depends on the assumed damping. By axis, the lowest plasmons are: none under 8 eV (a zero at 0.77 eV is too damped) across c and 2.00 eV along c.", "Up to 8 eV, the mean ε₂ of the transitions between bands has a local peak of 26 at 1.9 eV. For light polarised along c, the ε₂ of the transitions between bands is already over 1 at 0.3 eV, the lowest energy that is looked at, so no onset is given. But it falls under 1 higher up. Counting only energies below 5 eV, it stays there longest from 1.34 eV, and that stretch ends at 1.53 eV. It is over 1 at the plasmon, so no clear window, in which it would stay under 1, opens there.", "At 633 nm, by axis, ε is 3.7 + 39i across c and −0.70 + 2.4i along c. Depending on the polarisation, it reflects 62% across c and 30% along c, a contrast of 33 points by the unrounded values.", "Between 0.5 and 5 eV, a small sphere of it in water absorbs with its most prominent peak at 1.82 eV, where its cross-section for each volume is 33 μm² per μm³ and ε is −3.5 + 2.2i for the polarisation that absorbs most. By 5 eV that cross-section has risen further, to 88. The sphere's plasmon needs ε₁ near −3.5 and a small ε₂.", "From 2.03 eV to 3.39 eV, ε₁ is negative for one polarisation and positive for another, and that is the widest of several such stretches. But to count as hyperbolic it has to be larger in size than ε₂ in both, and no such range is 0.05 eV wide. Within that stretch it comes nearest at 3.12 eV, where ε is −12 + 17i across c and 7.9 + 13i along c."]}, "run_times": {"this_property": ["r²SCAN single point with independent-particle optics (10 atoms, 300 k-points, 150-point k-mesh for the optics, 125 bands, k·p interpolation between the k-points): 70 s on 4 vCPUs (AMD EPYC)."]}}